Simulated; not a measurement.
{"step": "CH2OH* → CHOH* + H*", "face": "RhAl(110)", "about": "Part of a network of reactions for the thermal atomic layer deposition of RhAl on itself. The slab was cut from the crystal at rev-vdW-DF2's lattice (a = 2.990 Å), and is 6.4 Å thick, with its lowest 50% of atoms held and Al and Rh outermost. In rev-vdW-DF2 it had the lowest surface energy of 8 endings of 5 low-index faces that aren't polar, each in its smallest cell, at chemical potentials midway between those of the film's equilibria with its two neighbouring solids. In rev-vdW-DF2's tests of this slab with Cl, CO and an adatom, a finer k-mesh than the energies' moved an energy of adsorption by up to 0.04 eV (2.3%), a wider cell (where the site was the same) by 0.009 eV (0.5%), and more held layers by 0.06 eV (3.7%), where the percentages are of those energies' mean size.", "method": "Plane-wave PAW DFT in our DFT code. rev-vdW-DF2 made the structures and vibrations, from starts that learned potentials proposed, and r²SCAN+rVV10, optB88-vdW and RPBE are single points on those structures. optB88-vdW is close kin to rev-vdW-DF2, so their agreement shows little, and RPBE has no dispersion, so it binds large fragments too weakly. A star marks what is adsorbed. Each fragment is alone in its cell on a clean face, where a film that grows is crowded and rough. Energies are electronic, with no zero-point energy unless they say so. The slab is Al32Rh32, with its lowest 32 atoms held, in a cell of 1.01 nm² by 22.5 Å, with a dipole correction. Its k-mesh is 2×2 shifted for structures and 3×3 for energies, which are extrapolated from a Gaussian smearing of 0.2 eV. Each energy had a search for lower electronic states. rev-vdW-DF2's also tested for a magnet, and the other methods have spin only where it found one. Wavenumbers are with the slab held still, so by the reduced mass the stretch of a bond to one of its atoms is too low, by up to about half where that atom is much the lighter. Reactants and products are each at their lowest found, and apart, from runs that aren't among those timed here. Atoms count as bonded within 1.22 times the sum of their covalent radii plus 0.1 Å, and hollows of different stacking aren't told apart.", "search": "The learned potential PET-MAD began 18 scans and 40 guesses with the bonds half made, and refined the lowest, which it also tried at 24 other places. Another learned potential climbed from 32 copies of the lowest tops. DFT tried 2 of the lowest paths, and a lower one may exist. Moves between sites and conformers are taken to be faster than the step. One calculator jumped between all these structures, which is the likely cause of any warning on its trajectory's energy.", "known_errors": ["Against 15 barriers of small molecules on Ru, Rh, Ir and NiAl, derived from measurements (three are those of functionals that match molecular beams, one of them RPBE), the mean absolute error was 0.41 eV (46% of the mean size) in rev-vdW-DF2, 0.50 (55%) in r²SCAN+rVV10, 0.35 (39%) in optB88-vdW and 0.16 (18%) in RPBE. On average rev-vdW-DF2 put the 7 from the gas 0.56 eV (77%) too low, the 5 splittings on the surface 0.29 eV (31%) too low and the 3 recombinations 0.28 eV (22%) too high. In rev-vdW-DF2, 29 differences between them of over 0.2 eV (0.87 on average) were 58% off, and 86% had the right sign. So rev-vdW-DF2 missed our pass mark (0.2 eV and 25%, with differences under 50% off and 85% right in sign). RPBE met it. Trends between faces are barely tested. No measured case had a halogen, a precursor or a large ligand, or was on Mo or a silicide.", "A random 162 steps were searched again on PET-MAD alone, about three times as hard and from another seed. In rev-vdW-DF2 its top was over 0.1 eV lower (about 14% of a typical barrier) in 24, and that much higher in 11. Only 10 of the lower ones were converged saddles that lead to the products, and those were at most 0.5 eV lower.", "As a test of the program alone, VASP made r²SCAN+rVV10 single points on the same structures for 1099 steps of smaller fragments without spin. Its barriers differed from our DFT code's by a mean 0.004 eV (0.6% of their mean size), and by at most 0.03."], "outcome": "The top is a saddle that was converged on DFT's forces, with a negative curvature along its mode. DFT relaxations from its two sides gave the structures before and after it. Those could stop at 0.05 eV/Å, so either may be a shelf and no true minimum.", "top_above_the_reactants_eV": {"rev-vdW-DF2": 0.65, "r²SCAN+rVV10": 0.63, "optB88-vdW": 0.77, "RPBE": 0.75, "range": "0.14 eV, 20% of their mean size (0.14 eV without RPBE)"}, "reaction_energy_eV": {"rev-vdW-DF2": 0.14, "r²SCAN+rVV10": 0.11, "optB88-vdW": 0.24, "RPBE": 0.08, "range": "0.16 eV, 112% of their mean size (0.13 eV without RPBE)", "signs": "agree"}, "rates": {"about": "By transition-state theory, at kT/h over the highest in free energy of the top and the two sides, with no tunnelling, diffusion or count of equivalent paths. Where two fragments meet, a constant is per site, and is to be multiplied by both coverages. The adsorbate's atoms vibrate harmonically on a rigid slab, with imaginary modes and those under 50 cm⁻¹ raised to that, which understates the entropy of what is loosely bound.", "°C": [200, 300, 400], "forward": {"rev-vdW-DF2_zero_point_change_to_the_top_eV": -0.15, "rev-vdW-DF2_prefactor_over_the_top_at_300_°C_per_s": "2.9e+12", "log10_rate_constant_per_s": {"rev-vdW-DF2": [7.1, 8.1, 8.8], "r²SCAN+rVV10": [7.3, 8.3, 8.9], "optB88-vdW": [5.8, 7.0, 7.9], "RPBE": [6.0, 7.2, 8.0], "range": [1.5, 1.3, 1.0], "range_without_RPBE": [1.5, 1.3, 1.0]}}, "backward": {"rev-vdW-DF2_zero_point_change_to_the_top_eV": -0.01, "rev-vdW-DF2_prefactor_over_the_top_at_300_°C_per_s": "1.8e+12", "log10_rate_constant_per_s": {"rev-vdW-DF2": [6.8, 7.8, 8.5], "r²SCAN+rVV10": [6.8, 7.8, 8.5], "optB88-vdW": [6.7, 7.7, 8.4], "RPBE": [5.1, 6.4, 7.3], "range": [1.7, 1.4, 1.2], "range_without_RPBE": [0.1, 0.1, 0.1]}}}, "in_rev-vdW-DF2": {"apart": {"CH2OH*": "C to 1 Rh; O to 1 Al", "CHOH*": "C to 1 Rh", "H*": "H to 1 Al and 2 Rh"}, "along_the_path": {"before": {"eV_against_the_top_on_the_structures_mesh": -0.72, "parting_C1–H2_Å": 1.1, "bonded": "C to 1 Rh; O to 1 Al"}, "top": {"eV_against_the_top_on_the_structures_mesh": 0.0, "parting_C1–H2_Å": 1.63, "bonded": "C to 1 Al and 2 Rh; H to 1 Rh; O to 1 Al"}, "after": {"eV_against_the_top_on_the_structures_mesh": -0.43, "parting_C1–H2_Å": 3.02, "bonded": "C to 1 Al and 2 Rh; H to 2 Rh; O to 1 Al"}}, "at_the_top": {"bonds_to_the_slab_Å": {"C1–Rh(s)": [2.1, 2.15], "C1–Al(s)": [2.47], "H2–Rh(s)": [1.63], "O4–Al(s)": [1.99]}, "own_bonds_Å": {"C1–H3": 1.1, "C1–O4": 1.5, "O4–H5": 0.98}, "bader_charge_e": -0.51, "bader_charges_e": {"C1": 0.04, "H2": -0.02, "H3": 0.06, "O4": -1.15, "H5": 0.57}, "work_function_eV": {"clean": 5.05, "with_it": 4.48}, "d_band_centre_of_the_bonded_atoms_when_clean_eV": -1.61, "largest_move_of_a_slab_atom_Å": 0.21, "wavenumbers_cm-1": "759i 178 197 328 340 493 525 583 732 937 1078 1249 1863 3005 3525", "structure_Å": "C1 0.00 0.00 1.52; H2 0.68 1.48 1.64; H3 -0.58 0.22 2.43; O4 1.22 -0.75 1.97; H5 0.94 -1.56 2.46; Al(s) 1.66 -1.11 0.07; Rh(s) -1.02 -0.88 -0.08; Rh(s) 0.59 1.41 0.01"}}, "run_times": ["a search for a fragment's poses with the learned potential PET-MAD (69 atoms): 197 s on 16 vCPUs (Intel Xeon).", "a search for a step's saddles with the learned potential PET-MAD (69 atoms): 282 s on 16 vCPUs (Intel Xeon).", "rev-vdW-DF2 search for a saddle and its ends in our DFT code, with the learned potential PET-MAD choosing the steps (69 atoms): 865 s on 16 vCPUs (AMD EPYC).", "rev-vdW-DF2 relaxation of a slab in our DFT code (64 atoms): 21 s on 16 vCPUs (AMD EPYC).", "rev-vdW-DF2 single point on a slab in our DFT code, with a search for lower electronic states, 3 runs (64 to 69 atoms): 12 to 356 s each on 16 vCPUs (AMD EPYC, Intel Xeon).", "r²SCAN+rVV10 single point on a slab in our DFT code, with a search for lower electronic states, 2 runs (64 to 69 atoms): 55 to 228 s each on 16 vCPUs (AMD EPYC, Intel Xeon).", "optB88-vdW single point on a slab in our DFT code, with a search for lower electronic states, 2 runs (64 to 69 atoms): 19 to 35 s each on 16 vCPUs (AMD EPYC).", "RPBE single point on a slab in our DFT code, with a search for lower electronic states, 2 runs (64 to 69 atoms): 16 to 25 s each on 16 vCPUs (AMD EPYC, Intel Xeon).", "searches for saddles and their ends with a learned potential, and not DFT (69 atoms): 7 s on one shared H100.", "rev-vdW-DF2 force constants of an adsorbate by finite differences in our DFT code (69 atoms): 332 s on 16 vCPUs (AMD EPYC)."]}